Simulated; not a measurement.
{"series": "The asymmetric 35.4° boundary (1 -4 1)/(-11 -4 5) (Σ27) in cubic conductors", "what_changes": "the conductor", "about": "These values are gathered from the members' own records, and the series may have further members that aren't given here. A pair of members is compared in the methods that have both. The methods disagree on it if two put it in opposite orders, each by more than any stated margin, and it's otherwise too close to tell if one is within that margin. Signs are counted likewise. A percentage is null where the mean size is within the margin. Agreement between methods doesn't show that they're right.", "quantities": [{"quantity": "the specific resistance at 300 K, in fΩ m²", "methods_and_checks": [{"for": ["Cu (fcc)", "Ag (fcc)", "Al (fcc)", "Au (fcc)", "Ir (fcc)", "Mo (bcc)", "Nb (bcc)", "Rh (fcc)", "Ta (bcc)", "W (bcc)"], "about": "Plane-wave DFT, of one flat boundary in a small repeat, which r²SCAN relaxed from learned potentials' proposals. A resistance is from the Landauer transmission, and leaves out the perfect crystals' ballistic one. This method missed its lab check. As a share of what measured polycrystals show for each boundary crossed, which is itself uncertain by up to twofold, the median resistance of three to five clean general boundaries was about 110% in Al, 30% in Cu and 30% in Ni. Against less certain measurements it was about 110% in Ag, 50% in Au and 90% in Mo. In Zn the search gave too few boundaries to compare. Earlier studies by this method missed too, as real boundaries in bulk metals resisted more than the calculated ones. These energies haven't been compared with measurements."}, {"for": ["Al3Li (L12)", "Al3Lu (L12)", "Al3Sc (L12)", "AuAl2 (fluorite)", "CoSi2 (fluorite)", "IrAl (CsCl type)", "NiAl (CsCl type)", "OsAl (CsCl type)", "RhAl (CsCl type)", "RuAl (CsCl type)", "ScAl (CsCl type)"], "about": "Plane-wave DFT, of one flat boundary in a small repeat, which r²SCAN relaxed from learned potentials' proposals. A resistance is from the Landauer transmission, and leaves out the perfect crystals' ballistic one. We found no usable measurement of the resistance of a boundary or fault in such a compound. On elemental metals' clean boundaries this method missed its lab check, as in earlier studies, since real polycrystals resisted up to several times as much. These energies haven't been compared with measurements."}, {"for": ["CoAl (CsCl type)"], "about": "A resistance is from the Landauer transmission, and leaves out the perfect crystals' ballistic one. We found no usable measurement of the resistance of a boundary or fault in such a compound. On elemental metals' clean boundaries this method missed its lab check, as in earlier studies, since real polycrystals resisted up to several times as much. These energies haven't been compared with measurements."}, {"for": ["Ni (fcc)"], "about": "A resistance is from the Landauer transmission, and leaves out the perfect crystals' ballistic one. In a magnet each spin's resistance is found alone, and the two are combined in parallel. This method missed its lab check. As a share of what measured polycrystals show for each boundary crossed, which is itself uncertain by up to twofold, the median resistance of three to five clean general boundaries was about 110% in Al, 30% in Cu and 30% in Ni. Against less certain measurements it was about 110% in Ag, 50% in Au and 90% in Mo. In Zn the search gave too few boundaries to compare. Earlier studies by this method missed too, as real boundaries in bulk metals resisted more than the calculated ones. These energies haven't been compared with measurements."}], "members": [{"member": "Cu (fcc)", "r²SCAN": 0.167, "PBEsol": 0.168, "LAK": 0.171}, {"member": "Ag (fcc)", "r²SCAN": 0.159, "PBEsol": 0.173, "LAK": 0.15}, {"member": "Al (fcc)", "r²SCAN": 0.353, "PBEsol": 0.31, "LAK": 0.363}, {"member": "Al3Li (L12)", "r²SCAN": 0.794, "PBEsol": 0.751, "LAK": 0.828}, {"member": "Al3Lu (L12)", "r²SCAN": 1.77, "PBEsol": 1.72, "LAK": 1.77}, {"member": "Al3Sc (L12)", "r²SCAN": 1.77, "PBEsol": 1.74, "LAK": 1.78}, {"member": "Au (fcc)", "note": "In r²SCAN another form, within 0.01 J/m² of this one, resists 16% more.", "r²SCAN": 0.219, "PBEsol": 0.234, "LAK": 0.2, "PBEsol+SOC": 0.258}, {"member": "AuAl2 (fluorite)", "note": "In r²SCAN, PBEsol and PBEsol+SOC: a crystal's potential in the slab strays from its bulk's by over 0.15 eV somewhere, so the slab may be too short.", "r²SCAN": 1.17, "PBEsol": 1.11, "LAK": 1.19, "PBEsol+SOC": 1.26}, {"member": "CoAl (CsCl type)"}, {"member": "CoSi2 (fluorite)", "note": "Atoms in the middle between the two boundaries lie up to 0.2 Å from the crystal's sites, so the junction is strained where it meets the perfect crystals, and a longer cell may give other values. The disturbed atoms spread over 10 Å, which leaves on average only 5 Å of undisturbed crystal between one boundary and the next, so thicker grains may give other values. In PBEsol: a crystal's potential in the slab strays from its bulk's by over 0.15 eV somewhere, so the slab may be too short.", "r²SCAN": 2.27, "PBEsol": 2.17, "LAK": 2.39}, {"member": "Ir (fcc)", "note": "In r²SCAN another form, within 0.02 J/m² of this one, resists 9% more.", "r²SCAN": 0.622, "PBEsol": 0.61, "LAK": 0.649, "PBEsol+SOC": 0.649}, {"member": "IrAl (CsCl type)", "note": "In r²SCAN, PBEsol, LAK and PBEsol+SOC: a crystal's potential in the slab strays from its bulk's by over 0.15 eV somewhere, so the slab may be too short.", "r²SCAN": 8.13, "PBEsol": 7.4, "LAK": 10.3, "PBEsol+SOC": 8.34}, {"member": "Mo (bcc)", "note": "In r²SCAN another form, within 0.01 J/m² of this one, resists 8% more.", "r²SCAN": 0.945, "PBEsol": 0.908, "LAK": 0.996}, {"member": "Nb (bcc)", "note": "Atoms in the middle between the two boundaries lie up to 0.2 Å from the crystal's sites, so the junction is strained where it meets the perfect crystals, and a longer cell may give other values. In r²SCAN another form, within 0.05 J/m² of this one, resists 5% more. In PBEsol: a crystal's potential in the slab strays from its bulk's by over 0.15 eV somewhere, so the slab may be too short.", "r²SCAN": 0.692, "PBEsol": 0.667, "LAK": 0.72}, {"member": "Ni (fcc)"}, {"member": "NiAl (CsCl type)", "r²SCAN": 0.696, "PBEsol": 0.668, "LAK": 0.742}, {"member": "OsAl (CsCl type)", "r²SCAN": 1.84, "PBEsol": 1.72, "LAK": 1.97, "PBEsol+SOC": 1.75}, {"member": "Rh (fcc)", "r²SCAN": 0.445, "PBEsol": 0.456, "LAK": 0.432}, {"member": "RhAl (CsCl type)", "r²SCAN": 3.39, "PBEsol": 3.28, "LAK": 3.58}, {"member": "RuAl (CsCl type)", "note": "In r²SCAN another form, within 0.02 J/m² of this one, resists 19% less.", "r²SCAN": 1.66, "PBEsol": 1.56, "LAK": 1.77}, {"member": "ScAl (CsCl type)", "note": "One or more candidates' relaxations gave no sound result. Atoms in the middle between the two boundaries lie up to 0.2 Å from the crystal's sites, so the junction is strained where it meets the perfect crystals, and a longer cell may give other values. The disturbed atoms spread over 12 Å, which leaves on average only 5 Å of undisturbed crystal between one boundary and the next, so thicker grains may give other values.", "r²SCAN": 4.06, "PBEsol": 4.04, "LAK": 4.19}, {"member": "Ta (bcc)", "r²SCAN": 0.872, "PBEsol": 0.811, "LAK": 0.959, "PBEsol+SOC": 0.824}, {"member": "W (bcc)", "note": "In r²SCAN another form, within 0.01 J/m² of this one, resists 12% more.", "r²SCAN": 1.45, "PBEsol": 1.36, "LAK": 1.66, "PBEsol+SOC": 1.65}]}, {"quantity": "the energy, in J/m²", "methods_and_checks": [{"for": ["Cu (fcc)", "Ag (fcc)", "Al (fcc)", "Au (fcc)", "Ir (fcc)", "Mo (bcc)", "Nb (bcc)", "Rh (fcc)", "Ta (bcc)", "W (bcc)"], "about": "Plane-wave DFT, of one flat boundary in a small repeat, which r²SCAN relaxed from learned potentials' proposals. A resistance is from the Landauer transmission, and leaves out the perfect crystals' ballistic one. This method missed its lab check. As a share of what measured polycrystals show for each boundary crossed, which is itself uncertain by up to twofold, the median resistance of three to five clean general boundaries was about 110% in Al, 30% in Cu and 30% in Ni. Against less certain measurements it was about 110% in Ag, 50% in Au and 90% in Mo. In Zn the search gave too few boundaries to compare. Earlier studies by this method missed too, as real boundaries in bulk metals resisted more than the calculated ones. These energies haven't been compared with measurements."}, {"for": ["Al3Li (L12)", "Al3Lu (L12)", "Al3Sc (L12)", "AuAl2 (fluorite)", "CoSi2 (fluorite)", "IrAl (CsCl type)", "NiAl (CsCl type)", "OsAl (CsCl type)", "RhAl (CsCl type)", "RuAl (CsCl type)", "ScAl (CsCl type)"], "about": "Plane-wave DFT, of one flat boundary in a small repeat, which r²SCAN relaxed from learned potentials' proposals. A resistance is from the Landauer transmission, and leaves out the perfect crystals' ballistic one. We found no usable measurement of the resistance of a boundary or fault in such a compound. On elemental metals' clean boundaries this method missed its lab check, as in earlier studies, since real polycrystals resisted up to several times as much. These energies haven't been compared with measurements."}, {"for": ["CoAl (CsCl type)"], "about": "A resistance is from the Landauer transmission, and leaves out the perfect crystals' ballistic one. We found no usable measurement of the resistance of a boundary or fault in such a compound. On elemental metals' clean boundaries this method missed its lab check, as in earlier studies, since real polycrystals resisted up to several times as much. These energies haven't been compared with measurements."}, {"for": ["Ni (fcc)"], "about": "A resistance is from the Landauer transmission, and leaves out the perfect crystals' ballistic one. In a magnet each spin's resistance is found alone, and the two are combined in parallel. This method missed its lab check. As a share of what measured polycrystals show for each boundary crossed, which is itself uncertain by up to twofold, the median resistance of three to five clean general boundaries was about 110% in Al, 30% in Cu and 30% in Ni. Against less certain measurements it was about 110% in Ag, 50% in Au and 90% in Mo. In Zn the search gave too few boundaries to compare. Earlier studies by this method missed too, as real boundaries in bulk metals resisted more than the calculated ones. These energies haven't been compared with measurements."}], "members": [{"member": "Cu (fcc)", "r²SCAN": 1.04, "PBEsol": 1.08, "RPBE": 0.84}, {"member": "Ag (fcc)", "r²SCAN": 0.59, "PBEsol": 0.7, "RPBE": 0.47}, {"member": "Al (fcc)", "r²SCAN": 0.7, "PBEsol": 0.59, "RPBE": 0.52}, {"member": "Al3Li (L12)", "r²SCAN": 0.63, "PBEsol": 0.63, "RPBE": 0.55}, {"member": "Al3Lu (L12)", "r²SCAN": 1.06, "PBEsol": 1.07, "RPBE": 0.84}, {"member": "Al3Sc (L12)", "r²SCAN": 1.17, "PBEsol": 1.16, "RPBE": 0.98}, {"member": "Au (fcc)", "note": "In r²SCAN another form, within 0.01 J/m² of this one, resists 16% more.", "r²SCAN": 0.45, "PBEsol": 0.59, "RPBE": 0.37}, {"member": "AuAl2 (fluorite)", "note": "In r²SCAN, PBEsol and PBEsol+SOC: a crystal's potential in the slab strays from its bulk's by over 0.15 eV somewhere, so the slab may be too short.", "r²SCAN": 1.07, "PBEsol": 0.98, "RPBE": 0.86}, {"member": "CoAl (CsCl type)"}, {"member": "CoSi2 (fluorite)", "note": "Atoms in the middle between the two boundaries lie up to 0.2 Å from the crystal's sites, so the junction is strained where it meets the perfect crystals, and a longer cell may give other values. The disturbed atoms spread over 10 Å, which leaves on average only 5 Å of undisturbed crystal between one boundary and the next, so thicker grains may give other values. In PBEsol: a crystal's potential in the slab strays from its bulk's by over 0.15 eV somewhere, so the slab may be too short.", "r²SCAN": 1.47, "PBEsol": 1.34, "RPBE": 1.17}, {"member": "Ir (fcc)", "note": "In r²SCAN another form, within 0.02 J/m² of this one, resists 9% more.", "r²SCAN": 1.98, "PBEsol": 2.14, "RPBE": 1.81}, {"member": "IrAl (CsCl type)", "note": "In r²SCAN, PBEsol, LAK and PBEsol+SOC: a crystal's potential in the slab strays from its bulk's by over 0.15 eV somewhere, so the slab may be too short.", "r²SCAN": 1.64, "PBEsol": 1.59, "RPBE": 1.38}, {"member": "Mo (bcc)", "note": "In r²SCAN another form, within 0.01 J/m² of this one, resists 8% more.", "r²SCAN": 2.17, "PBEsol": 2.12, "RPBE": 1.95}, {"member": "Nb (bcc)", "note": "Atoms in the middle between the two boundaries lie up to 0.2 Å from the crystal's sites, so the junction is strained where it meets the perfect crystals, and a longer cell may give other values. In r²SCAN another form, within 0.05 J/m² of this one, resists 5% more. In PBEsol: a crystal's potential in the slab strays from its bulk's by over 0.15 eV somewhere, so the slab may be too short.", "r²SCAN": 1.11, "PBEsol": 1.2, "RPBE": 1.08}, {"member": "Ni (fcc)"}, {"member": "NiAl (CsCl type)", "r²SCAN": 1.37, "PBEsol": 1.28, "RPBE": 1.13}, {"member": "OsAl (CsCl type)", "r²SCAN": 1.72, "PBEsol": 1.71, "RPBE": 1.51}, {"member": "Rh (fcc)", "r²SCAN": 1.65, "PBEsol": 1.83, "RPBE": 1.48}, {"member": "RhAl (CsCl type)", "r²SCAN": 1.76, "PBEsol": 1.71, "RPBE": 1.49}, {"member": "RuAl (CsCl type)", "note": "In r²SCAN another form, within 0.02 J/m² of this one, resists 19% less.", "r²SCAN": 1.78, "PBEsol": 1.78, "RPBE": 1.59}, {"member": "ScAl (CsCl type)", "note": "One or more candidates' relaxations gave no sound result. Atoms in the middle between the two boundaries lie up to 0.2 Å from the crystal's sites, so the junction is strained where it meets the perfect crystals, and a longer cell may give other values. The disturbed atoms spread over 12 Å, which leaves on average only 5 Å of undisturbed crystal between one boundary and the next, so thicker grains may give other values.", "r²SCAN": 0.71, "PBEsol": 0.75, "RPBE": 0.6}, {"member": "Ta (bcc)", "r²SCAN": 1.36, "PBEsol": 1.4, "RPBE": 1.27}, {"member": "W (bcc)", "note": "In r²SCAN another form, within 0.01 J/m² of this one, resists 12% more.", "r²SCAN": 2.85, "PBEsol": 2.71, "RPBE": 2.52}]}]}